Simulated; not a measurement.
{"material": "amorphous SiO₂/largely crystalline HfO₂ with an oxide layer of 75% Ti and 25% Li", "family": "dipole layers between amorphous silica and largely crystalline hafnia", "design": {"dopant": "Li", "codopant": "Ti", "share": 75}, "added_cations_1e14_per_cm2": {"Li": 1.81, "Ti": 5.44}, "method": "Learned potentials made this structure. NEP89 quenched the two films, and PET-MAD relaxed them, and then, with every mass set to 25 u, melted the middle of the stack at 5000 K, held it at 3200 K for 4.5 ps, cooled it to 1400 K in 9 ps and then to 100 K, and relaxed it. r²SCAN at 500 eV (PAW, Γ point, dipole correction) then relaxed it for up to 12 steps, towards 0.12 eV/Å. Atoms tagged 0 stayed where the potentials put them, and those tagged 2 moved as one body. The undoped stacks' and crystalline oxides' values were calculated beforehand in the DFT code, with the same PAW files. A threshold shift is the vacuum step of a blank, which is the same stack with a layer of HfO₂, less this stack's.", "check_against_measurements": "This method missed its check: for six elements, differences between mean shifts were 0.32 V off, where 0.25 was allowed and predicting no change gives 0.44. That supports a large change's direction, and not its size. The other quantities are unchecked. No measured shift was compared for Li. Measured with Ti alone, in other stacks: about +0.25 V for 1 nm of its oxide (Maeng et al., Applied Physics Letters 96, 082905, 2010).", "limits": "There is no silicon channel, gate metal or fixed charge, and the layer was put at the interface by hand. The potentials have no explicit long-range electrostatics. PET-MAD's energies favour large dipoles more than r²SCAN's do, so it probably exaggerates differences between layers. The slab's free faces can set its gap. The melt's height is fixed by an assumed volume for each oxide, which the added thickness mostly repeats.", "note": "This is one small glass. Its step scatters from glass to glass by 0.6 to 1.2 V, depending on the layer, so only the mean of many is a prediction. A state's shares are as the DFT code divides it among the atoms, and another division would give other shares.", "zero_of_the_shifts": "The blank only adds HfO₂ to HfO₂, which should shift nothing, yet its vacuum step lies 0.26 ± 0.05 V from that of the stack with no layer, for an unknown cause. So the zero of these shifts is unsure by about that much, and those from the blank were mostly more negative than the measured ones.", "threshold_shift_of_all_cells_V": {"mean": -0.454, "standard_error": 0.077, "cells": 128, "mean_from_the_stack_with_no_layer": -0.189}, "r2SCAN": {"vacuum_step_hafnia_less_silica_eV": -1.896, "slab_gap_eV": 2.525, "highest_filled_state_shares": {"O": 0.96, "Si": 0.04, "Hf": 0.0, "Ti": 0.0, "Li": 0.0}, "lowest_empty_state_shares": {"O": 0.19, "Si": 0.01, "Hf": 0.0, "Ti": 0.79, "Li": 0.0}, "threshold_shift_V": 0.501, "largest_force_left_eV_per_angstrom": 0.058, "dopants": {"Li": {"effective_coordination_number": 2.84, "oxygen_bond_angstrom": 2.012, "share_of_its_oxygens_on_Si": 0.0, "share_of_its_oxygens_on_Hf": 0.83}, "Ti": {"effective_coordination_number": 4.01, "oxygen_bond_angstrom": 1.839, "share_of_its_oxygens_on_Si": 0.48, "share_of_its_oxygens_on_Hf": 0.33}}, "Si_O_Si_bridges": 43, "oxygens_on_one_Si": 11, "O_O_bonds": 0}, "structure_from_the_learned_potentials": {"cell_angstrom": [10.5, 10.5, 29.0], "elements": "O O Si O Si O O O O O Si Si O O O O O O O Si O O Si O O O O O Si O O O O Si O Si O Si O O Si O O O Si O O O Si O Si Si Si Si Si O O O O O O O O O Si Si Si Si O Si O Si O O O Hf O O O O O O O Hf Hf O O O O O Hf Hf O O O O O O Hf Hf O O Hf O Hf O O Hf Hf O Hf Hf O O Hf O Hf O O Hf O O O O O O Hf O Hf O O Hf O O O Hf O Hf Hf O O Hf Hf O O O Ti O Ti O O O O O O Li O Ti O Li Ti O Ti Ti O", "tags": "111011001000011111000100110010101011101010011011010000000011000001111111212212121112222111212211112111111221122112221222212122221122111211222112111111111111111111111", "positions_angstrom": [[3.403, 2.454, 12.856], [10.176, 4.54, 9.74], [2.36, 0.368, 9.723], [2.556, 7.418, 8.947], [2.221, 1.42, 12.469], [5.158, 9.838, 12.404], [2.048, 0.667, 8.12], [3.734, 3.728, 6.186], [1.469, 9.577, 10.082], [0.396, 8.59, 7.902], [4.088, 7.032, 8.596], [5.14, 9.681, 7.067], [4.251, 5.845, 7.509], [0.662, 9.814, 15.541], [6.167, 9.04, 10.349], [4.628, 4.506, 11.808], [0.284, 7.279, 10.207], [7.759, 4.063, 12.685], [7.866, 5.01, 7.797], [4.957, 4.532, 6.871], [5.914, 10.472, 8.269], [8.262, 10.484, 9.514], [1.022, 4.642, 8.76], [4.654, 8.32, 7.806], [6.224, 1.183, 10.551], [1.552, 6.997, 14.178], [7.579, 8.41, 8.098], [7.849, 2.363, 8.536], [8.047, 2.488, 12.665], [9.134, 9.117, 6.025], [6.714, 1.638, 13.065], [1.551, 3.405, 7.848], [7.268, 4.407, 10.154], [1.189, 8.236, 9.25], [1.992, 8.101, 17.466], [0.329, 5.725, 10.745], [3.745, 6.842, 12.396], [7.139, 3.821, 8.616], [3.0, 4.8, 13.877], [9.204, 5.132, 5.654], [4.147, 3.832, 13.208], [6.347, 9.361, 5.992], [3.873, 10.435, 6.394], [1.888, 5.209, 9.978], [2.445, 6.151, 13.161], [7.524, 7.031, 5.911], [6.529, 6.262, 11.86], [1.942, 1.472, 10.859], [2.306, 0.413, 6.536], [3.908, 0.036, 10.093], [7.704, 5.474, 6.249], [7.001, 9.549, 9.092], [0.225, 5.644, 6.042], [2.143, 3.384, 6.306], [7.676, 8.526, 6.472], [5.615, 3.677, 8.087], [6.231, 4.824, 5.842], [2.024, 1.841, 5.803], [4.805, 6.545, 9.955], [8.599, 2.032, 11.203], [0.423, 7.21, 5.586], [0.58, 5.734, 7.636], [1.295, 9.807, 5.87], [1.266, 4.502, 5.477], [0.193, 8.676, 6.31], [4.939, 6.076, 11.486], [7.734, 5.189, 11.514], [7.744, 1.455, 9.944], [9.256, 5.857, 11.706], [5.314, 10.344, 10.885], [2.774, 0.024, 13.088], [2.027, 9.367, 16.321], [9.037, 6.95, 21.688], [7.514, 7.802, 16.131], [7.287, 9.703, 23.462], [5.54, 8.414, 23.082], [3.658, 0.362, 19.817], [2.041, 4.43, 21.498], [9.434, 7.824, 14.21], [3.791, 2.02, 23.521], [7.031, 4.882, 16.372], [2.365, 0.04, 17.488], [1.976, 5.553, 17.911], [9.043, 3.171, 23.086], [0.288, 0.586, 21.988], [5.545, 4.422, 21.502], [0.293, 2.02, 23.515], [0.384, 8.266, 19.647], [0.403, 0.357, 19.69], [5.658, 2.832, 17.987], [9.038, 8.415, 23.08], [9.102, 9.421, 19.291], [3.784, 9.704, 23.456], [7.288, 7.262, 23.509], [3.774, 3.073, 19.585], [1.95, 2.628, 17.973], [3.768, 5.602, 19.879], [7.319, 3.03, 19.759], [7.289, 5.831, 21.982], [7.301, 1.613, 18.28], [7.328, 0.24, 19.864], [7.142, 5.582, 19.667], [5.642, 9.325, 19.292], [0.168, 3.119, 19.636], [2.102, 9.537, 19.403], [3.786, 7.264, 23.508], [3.789, 4.46, 23.454], [1.985, 4.119, 19.415], [0.095, 1.762, 18.114], [0.284, 9.706, 23.453], [3.787, 5.833, 21.982], [7.016, 6.555, 17.602], [5.363, 7.858, 17.808], [7.293, 2.018, 23.523], [3.789, 0.586, 21.994], [0.29, 4.461, 23.45], [3.696, 6.781, 18.228], [5.543, 9.673, 21.504], [2.039, 6.953, 21.684], [5.543, 3.168, 23.089], [2.042, 1.7, 21.7], [8.98, 0.399, 17.899], [5.538, 6.947, 21.692], [0.273, 5.584, 19.867], [2.036, 9.676, 21.498], [9.041, 4.425, 21.499], [2.042, 3.172, 23.084], [5.542, 1.697, 21.707], [3.861, 1.694, 18.026], [8.946, 2.963, 17.807], [9.04, 1.701, 21.702], [7.29, 0.583, 21.995], [9.079, 5.804, 17.919], [5.086, 5.349, 17.72], [7.459, 8.28, 19.104], [2.038, 8.416, 23.078], [5.41, 0.19, 14.915], [5.514, 4.215, 19.451], [0.288, 5.835, 21.976], [7.293, 4.459, 23.457], [9.033, 9.676, 21.502], [8.947, 4.315, 19.379], [0.316, 6.824, 18.222], [0.289, 7.265, 23.504], [9.971, 5.125, 14.845], [1.115, 5.662, 12.24], [9.0, 8.668, 15.708], [5.571, 0.318, 17.975], [10.269, 6.295, 13.685], [5.328, 3.79, 14.306], [8.916, 2.087, 13.985], [8.572, 10.38, 15.055], [3.269, 9.011, 15.37], [0.326, 2.0, 16.039], [0.866, 1.589, 13.328], [8.788, 4.157, 15.963], [6.965, 2.153, 16.067], [10.331, 0.994, 14.706], [3.938, 2.741, 16.286], [2.117, 3.184, 15.983], [7.05, 0.955, 14.703], [9.734, 8.384, 17.438], [5.676, 3.626, 16.1], [4.176, 9.828, 13.938], [3.704, 8.294, 19.588]]}, "structure_after_r2SCAN": {"cell_angstrom": [10.5, 10.5, 29.0], "elements": "O O Si O Si O O O O O Si Si O O O O O O O Si O O Si O O O O O Si O O O O Si O Si O Si O O Si O O O Si O O O Si O Si Si Si Si Si O O O O O O O O O Si Si Si Si O Si O Si O O O Hf O O O O O O O Hf Hf O O O O O Hf Hf O O O O O O Hf Hf O O Hf O Hf O O Hf Hf O Hf Hf O O Hf O Hf O O Hf O O O O O O Hf O Hf O O Hf O O O Hf O Hf Hf O O Hf Hf O O O Ti O Ti O O O O O O Li O Ti O Li Ti O Ti Ti O", "tags": "111011001000011111000100110010101011101010011011010000000011000001111111212212121112222111212211112111111221122112221222212122221122111211222112111111111111111111111", "positions_angstrom": [[3.216, 2.555, 12.774], [10.154, 4.541, 9.723], [2.32, 0.384, 9.713], [2.556, 7.418, 8.947], [2.042, 1.517, 12.391], [5.063, 9.916, 12.399], [2.048, 0.667, 8.12], [3.734, 3.728, 6.186], [1.47, 9.571, 10.092], [0.396, 8.59, 7.902], [4.088, 7.032, 8.596], [5.14, 9.681, 7.067], [4.251, 5.845, 7.509], [0.415, 10.047, 15.361], [6.142, 9.077, 10.355], [4.494, 4.585, 11.735], [0.256, 7.299, 10.194], [7.629, 4.182, 12.657], [7.866, 5.01, 7.797], [4.957, 4.532, 6.871], [5.914, 10.472, 8.269], [8.252, 10.49, 9.541], [1.022, 4.642, 8.76], [4.654, 8.32, 7.806], [6.189, 1.206, 10.516], [1.437, 7.127, 14.091], [7.579, 8.41, 8.098], [7.849, 2.363, 8.536], [7.88, 2.61, 12.615], [9.134, 9.117, 6.025], [6.518, 1.79, 12.98], [1.551, 3.405, 7.848], [7.213, 4.459, 10.136], [1.189, 8.236, 9.25], [1.576, 8.463, 17.364], [0.267, 5.746, 10.715], [3.652, 6.928, 12.355], [7.139, 3.821, 8.616], [2.874, 4.906, 13.825], [9.204, 5.132, 5.654], [3.975, 3.915, 13.117], [6.347, 9.361, 5.992], [3.873, 10.435, 6.394], [1.858, 5.224, 9.99], [2.33, 6.252, 13.095], [7.524, 7.031, 5.911], [6.442, 6.337, 11.865], [1.82, 1.52, 10.777], [2.306, 0.413, 6.536], [3.868, 0.089, 10.09], [7.704, 5.474, 6.249], [7.001, 9.549, 9.092], [0.225, 5.644, 6.042], [2.143, 3.384, 6.306], [7.676, 8.526, 6.472], [5.615, 3.677, 8.087], [6.231, 4.824, 5.842], [2.024, 1.841, 5.803], [4.815, 6.592, 9.946], [8.512, 2.095, 11.211], [0.423, 7.21, 5.586], [0.58, 5.734, 7.636], [1.295, 9.807, 5.87], [1.266, 4.502, 5.477], [0.193, 8.676, 6.31], [4.86, 6.148, 11.477], [7.646, 5.284, 11.476], [7.716, 1.463, 9.938], [9.173, 5.924, 11.651], [5.271, 10.379, 10.867], [2.601, 0.117, 12.997], [1.747, 9.676, 16.204], [8.596, 7.35, 21.542], [7.073, 8.07, 15.917], [6.847, 10.103, 23.315], [5.099, 8.814, 22.935], [3.212, 0.766, 19.685], [1.601, 4.83, 21.352], [9.237, 7.908, 14.16], [3.351, 2.42, 23.374], [6.639, 5.182, 16.274], [2.039, 0.384, 17.335], [1.556, 5.93, 17.781], [8.603, 3.572, 22.94], [-0.152, 0.986, 21.841], [5.105, 4.822, 21.355], [-0.148, 2.42, 23.368], [-0.047, 8.656, 19.509], [-0.008, 0.747, 19.538], [5.256, 3.19, 17.868], [8.597, 8.815, 22.934], [8.683, 9.799, 19.144], [3.344, 10.104, 23.309], [6.848, 7.663, 23.362], [3.367, 3.468, 19.445], [1.547, 3.011, 17.847], [3.343, 5.996, 19.737], [6.914, 3.425, 19.622], [6.848, 6.231, 21.835], [6.9, 1.984, 18.163], [6.903, 0.61, 19.728], [6.719, 5.977, 19.527], [5.225, 9.699, 19.15], [-0.246, 3.51, 19.506], [1.687, 9.923, 19.266], [3.346, 7.665, 23.361], [3.348, 4.86, 23.307], [1.571, 4.501, 19.273], [-0.314, 2.146, 17.982], [-0.156, 10.106, 23.306], [3.347, 6.234, 21.835], [6.588, 6.907, 17.466], [4.965, 8.234, 17.684], [6.853, 2.418, 23.376], [3.349, 0.986, 21.847], [-0.15, 4.861, 23.303], [3.285, 7.164, 18.084], [5.102, 10.073, 21.357], [1.599, 7.353, 21.537], [5.103, 3.569, 22.942], [1.601, 2.101, 21.553], [8.571, 0.78, 17.769], [5.098, 7.347, 21.545], [-0.158, 5.976, 19.728], [1.596, 10.076, 21.351], [8.601, 4.826, 21.352], [1.602, 3.572, 22.938], [5.102, 2.097, 21.56], [3.452, 2.075, 17.897], [8.556, 3.35, 17.66], [8.599, 2.101, 21.556], [6.85, 0.984, 21.848], [8.659, 6.193, 17.777], [4.681, 5.741, 17.598], [7.05, 8.663, 18.946], [1.598, 8.817, 22.931], [5.113, 0.434, 14.856], [5.097, 4.603, 19.31], [-0.152, 6.236, 21.83], [6.853, 4.859, 23.31], [8.593, 10.076, 21.355], [8.536, 4.699, 19.231], [-0.098, 7.2, 18.098], [-0.151, 7.665, 23.357], [9.867, 5.263, 14.822], [1.01, 5.704, 12.222], [8.615, 8.845, 15.544], [5.153, 0.689, 17.853], [10.15, 6.419, 13.636], [5.186, 3.863, 14.17], [8.702, 2.282, 13.967], [8.278, 10.561, 14.907], [3.028, 9.234, 15.348], [0.055, 2.212, 15.938], [0.682, 1.74, 13.229], [8.429, 4.477, 15.845], [6.641, 2.398, 15.996], [10.107, 1.186, 14.606], [3.568, 3.089, 16.139], [1.732, 3.533, 15.808], [6.765, 1.167, 14.648], [9.306, 8.75, 17.285], [5.355, 3.876, 15.978], [3.994, 9.942, 13.878], [3.288, 8.682, 19.445]]}, "run_times": ["melt and quench of 2 cells with the learned potential PET-MAD, 64 runs (165 atoms): 2,270 to 5,485 s each on 4 vCPUs (AMD EPYC, Intel Xeon).", "r²SCAN relaxation, 128 runs (165 atoms): 124 to 843 s each on 16 vCPUs (AMD EPYC, Intel Xeon).", "HSE06 single point, 4 runs (165 atoms): 485 to 1,230 s each on 16 vCPUs (AMD EPYC, Intel Xeon)."]}